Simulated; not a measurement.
{"material": "P6₃/mmc Tl(10-11) on Pnma MoGe₂(001)", "family": "joints between two conductors", "design": {"substrate": "MoGe2", "film": "Tl", "fit": 1}, "method": "One abrupt interface between two stoichiometric slabs in vacuum, at 0 K, with the film strained to the substrate. Indices are on the axes of each space group's standard setting. Each crystal was relaxed beforehand in r²SCAN+rVV10 in VASP. The learned potential PET-MAD ranked its faces and endings, and with D3 chose the arrangement, and but for magnetic metals and some other magnets set the film's thinning and inner displacements and each slab's far face, which DFT holds as they are. r²SCAN+rVV10 in our DFT code (PAW, 480 eV, dipole correction) relaxed up to 6 Å on each side of the interface, and the same atoms of each slab alone, for up to three pairs of endings. The values are those of the pair with the highest work of separation less the cost of its two cuts, which is the potential's less what the bare slabs gain in DFT.", "check_against_measurements": {"summary": "The works were compared with published values for 30 pairs. The 6 pairs of solid elements, whose values rest on estimated surface energies, were 0.27 J/m² off (root mean square), but the 24 of a metal on a carbide, nitride or boride, mostly measured as liquid drops and then raised by 28% (the median by which the solid metals' calculated surface energies exceed their liquids' measured surface tensions), were 1.3 J/m² too high on average, and their differences hardly beat predicting none (1.15 against 1.26 J/m²). The work functions of 41 faces, nearly all of elements, were 0.31 eV off, and 0.11 eV too low on average. Works between other compounds, and the distance, are unchecked. About a fifth of the library was added after this comparison: most of its magnets, ordered alloys and semimetals, every crystal of over 24 atoms, and those with Pr, Nd or a noble gas.", "properties": {"work of separation": {"bar": "missed, with an error in a change of 1.18 J/m², against a bar of 0.45 and 1.44 for predicting no change", "least_change_taken_as_resolved": "1.45 J/m²"}, "contact potential": {"bar": "missed, with an error in a change of 0.41 eV, against a bar of 0.30 and 0.82 for predicting no change", "least_change_taken_as_resolved": "0.45 eV"}}}, "warnings": ["Nothing tests how far the two crystals would react in time, or whether this interface could be grown. Other faces, endings or oxygen contents can give very different values."], "substrate": {"formula": "MoGe2", "space_group": "Pnma", "lattice_lengths_A": [6.334, 3.451, 8.56], "face": "(001)", "cells_in_the_ending": 1, "outer_planes_before_relaxing": "Ge, Mo at 0.3 Å, Mo at 1.7 Å, Ge at 2.0 Å", "on_the_relaxed_bare_face": "each element's outermost atom lies at a depth of 0.0 Å for Ge and 0.3 Å for Mo", "bare_work_function_eV": 4.26}, "film": {"formula": "Tl", "space_group": "P6_3/mmc", "lattice_lengths_A": [3.499, 3.499, 5.533], "face": "(10-11)", "cells_in_the_ending": 1, "outer_planes_before_relaxing": "Tl, Tl at 0.4 Å, Tl at 2.7 Å", "note": "The lattice lengths are the unstrained crystal's, and the bare levels the strained film's.", "bare_work_function_eV": 3.61}, "fit": "2 cells of Tl(10-11) on 2 of MoGe₂(001), with [1-210] along [010], in 43.7 Å² and 56 atoms; the film is strained by +0.4% and −1.4% in the plane and +1.0% along its normal", "values": {"work_of_separation_J_per_m2": 1.91, "shortest_distance_across_A": 2.88, "contact_potential_eV": -0.64}, "standard_errors": {}, "definitions": {"work_of_separation_J_per_m2": "The energy to part the interface into two relaxed slabs, with the film still strained.", "shortest_distance_across_A": "The shortest distance between an atom of the substrate and one of the film.", "contact_potential_eV": "The film's work function less the substrate's, on the bare faces that join."}, "search": ["the learned potential PET-MAD, with D3's dispersion, relaxed 32 placings of 2 pairs of endings, and has a work of separation of 1.94 J/m² for this one", "MoGe₂ ends, before relaxing and in one cell of its face, in Ge, Mo at 0.3 Å, Mo at 1.7 Å, Ge at 2.0 Å", "Tl ends, before relaxing and in one cell of its face, in Tl, Tl at 0.4 Å, Tl at 2.7 Å"], "other_endings": ["in the same DFT with MoGe₂ ending in Ge, Ge at 0.7 Å, Ge at 1.5 Å, Mo at 1.8 Å, which ranks 0.42 J/m² behind: contact potential −1.71 eV and work of separation 1.39 J/m², with a bare work function of 5.33 eV for MoGe₂ and Tl–Ge nearest across (its joined cell's furthest atom, of Tl, moved 1.65 Å; less sure, for a rearranged joined cell)"], "bonding": "shortest distance across 2.88 Å (Tl–Mo, the film's atom first); contacts within 1.17 times their covalent radii and 0.7 Å of both atoms' shortest: Tl–Mo 18.3 per nm² at 2.88–3.36 Å, Tl–Ge 9.1 per nm² at 2.88–2.99 Å", "structure": {"cell_A": [[3.451, 0.0, 0.0], [0.0, 12.668, 0.0], [0.0, 0.0, 38.4]], "symbols": "Ge Ge Ge Mo Mo Ge Ge Ge Ge Mo Mo Ge Ge Ge Ge Mo Mo Ge Ge Ge Ge Mo Mo Ge Ge Ge Ge Mo Mo Ge Ge Ge Ge Mo Mo Ge Tl Tl Tl Tl Tl Tl Tl Tl Tl Tl Tl Tl Tl Tl Tl Tl Tl Tl Tl Tl", "substrate_atoms": 36, "positions_from_the_learned_potential_A": [[0.87, 5.47, 6.71], [2.6, 0.85, 7.46], [0.86, 2.87, 8.5], [2.59, 4.8, 8.72], [2.59, 1.59, 10.01], [0.87, 5.93, 10.34], [2.59, 4.04, 11.16], [0.86, 2.31, 11.85], [2.59, 0.4, 12.63], [0.86, 4.75, 12.97], [0.86, 1.58, 14.31], [2.59, 3.58, 14.66], [0.87, 5.48, 15.44], [2.58, 0.88, 16.14], [0.86, 2.76, 17.0], [2.61, 4.77, 17.25], [2.55, 1.58, 18.57], [0.91, 6.07, 18.69], [0.87, 11.8, 6.71], [2.6, 7.18, 7.46], [0.86, 9.21, 8.5], [2.59, 11.14, 8.72], [2.59, 7.93, 10.01], [0.87, 12.26, 10.34], [2.59, 10.37, 11.16], [0.86, 8.65, 11.85], [2.59, 6.74, 12.63], [0.86, 11.09, 12.97], [0.87, 7.92, 14.31], [2.59, 9.91, 14.66], [0.85, 11.82, 15.44], [2.6, 7.21, 16.14], [0.86, 9.09, 16.99], [2.57, 11.1, 17.25], [2.62, 7.92, 18.57], [0.82, 12.4, 18.69], [3.44, 12.23, 31.69], [3.43, 8.93, 31.32], [1.71, 10.86, 28.99], [1.69, 7.48, 28.62], [3.43, 9.45, 26.38], [1.7, 12.38, 25.93], [1.59, 8.13, 23.85], [0.15, 10.97, 22.94], [2.01, 0.7, 21.3], [1.23, 9.9, 20.11], [1.71, 5.9, 31.69], [1.7, 2.59, 31.32], [3.43, 4.53, 28.99], [3.42, 1.14, 28.62], [1.7, 3.12, 26.38], [3.43, 6.04, 25.93], [0.11, 1.79, 23.85], [1.53, 4.63, 22.96], [3.11, 7.02, 21.3], [0.42, 3.59, 20.12]], "relaxed_positions_A": [[0.87, 5.47, 6.71], [2.6, 0.85, 7.46], [0.86, 2.87, 8.5], [2.59, 4.8, 8.72], [2.59, 1.59, 10.01], [0.87, 5.93, 10.34], [2.59, 4.04, 11.16], [0.86, 2.31, 11.85], [2.59, 0.4, 12.63], [0.86, 4.75, 12.97], [0.86, 1.59, 14.32], [2.59, 3.57, 14.65], [0.87, 5.46, 15.45], [2.58, 0.86, 16.12], [0.86, 2.75, 16.92], [2.62, 4.75, 17.26], [2.55, 1.61, 18.55], [0.91, 6.08, 18.7], [0.87, 11.8, 6.71], [2.6, 7.18, 7.46], [0.86, 9.21, 8.5], [2.59, 11.14, 8.72], [2.59, 7.93, 10.01], [0.87, 12.26, 10.34], [2.59, 10.37, 11.16], [0.86, 8.65, 11.85], [2.59, 6.74, 12.63], [0.86, 11.09, 12.97], [0.87, 7.92, 14.32], [2.59, 9.9, 14.65], [0.85, 11.8, 15.45], [2.6, 7.2, 16.12], [0.86, 9.09, 16.92], [2.56, 11.08, 17.26], [2.63, 7.95, 18.54], [0.82, 12.41, 18.69], [3.44, 12.32, 31.75], [3.44, 9.02, 31.38], [1.71, 10.96, 29.04], [1.7, 7.57, 28.68], [3.43, 9.55, 26.44], [1.71, 12.47, 25.99], [1.63, 8.1, 23.85], [0.24, 10.93, 23.06], [2.02, 0.58, 21.28], [1.16, 9.91, 20.08], [1.72, 5.99, 31.75], [1.71, 2.69, 31.38], [3.44, 4.63, 29.04], [3.43, 1.24, 28.68], [1.71, 3.22, 26.44], [3.43, 6.14, 25.99], [0.06, 1.76, 23.84], [1.44, 4.6, 23.06], [3.11, 6.91, 21.28], [0.51, 3.58, 20.09]], "largest_force_eV_per_A": 0.046}, "run_times": ["structure search with the learned potential PET-MAD and D3 (56 atoms): 139 s on 16 vCPUs (AMD EPYC).", "r²SCAN+rVV10 relaxation of a slab in our DFT code, 5 runs (20 to 56 atoms): 48 to 284 s each on 16 vCPUs (AMD EPYC, Intel Xeon).", "r²SCAN+rVV10 single point of a slab in our DFT code, 5 runs (20 to 56 atoms): 38 to 165 s each on 16 vCPUs (AMD EPYC, Intel Xeon)."]}